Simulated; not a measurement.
{"formula": "GeSi3", "space_group": "P-4m2", "property": "a dopant's or impurity's charge states, levels and formation energy", "of": {"defect": "interstitial W"}, "series": ["Guests between the atoms in GeSi3 (P-4m2)", "W between the atoms in different crystals"], "results": {"r²SCAN": {"method": {"name": "r²SCAN supercell at one k-point, searched from several starting structures in PBEsol, corrected for its size, and set against HSE06's band edges, with the energies of the states that are stable or nearly so from a larger supercell of 96 atoms at four k-points", "program": "VASP 6.6.1 for the supercells and the alignment of the band edges, and our DFT code for the host's permittivities, gap in HSE06 and competing phases, with our own scripts for the search, the relaxations and the size correction", "known_error": "As it's run here, against 10 measured levels of interstitials (all in Si or Ge), this method was 0.08 eV off on average, or 7% of the gap (18% at worst), where guessing mid-gap is 27% off. Any that it didn't find in the gap (2) count as at its edge. That passed our mark. As it's run here, against 33 measured levels of 4d and 5d metals on a site (21 in Si or Ge), this method was 0.18 eV off on average, or 14% of the gap (35% at worst), and mostly too high, where guessing mid-gap is 26% off. Any that it didn't find in the gap (5) count as at its edge. That passed our mark. For impurities of all sorts it missed our pass mark in Ge, since it lacked over a fifth of the levels and it often mistook the change from one guest to another: 29 levels were 24% of the gap off on average, and mostly too high. The tests of the method as it's run here weren't blind: the calculation, and our rules for which values count, were refined after results on those cases had been seen, though nothing was fitted to them. Formation energies were checked only for 8 interstitial 3d metals in Si, and were 0.43 eV (16%) from measured ones on average, and mostly too low.", "formation_energies": "They are VASP's, all lowered by 0.06 eV, which is our DFT code's difference from it on single points at a charge of 0, each with its own elements. That is because VASP's PAW files here are lighter."}, "values": {"host_band_gap_in_HSE06_eV": 0.92, "stable_charges": [0], "further_charges_may_be_stable": true, "transition_levels": [], "formation_energy_with_fermi_level_at_valence_band_top_eV": {"+2": 4.47, "0": 4.46, "-1": 5.83}, "formation_energy_with_fermi_level_in_mid_gap_eV": 4.46, "growth_for_these_energies": {"favours_the_defect": "most", "chemical_potentials_from_elements_at_0_K_eV": {"W": -0.93}, "in_equilibrium_with": ["the phases into which the crystal would decompose, in its place", "elemental Si", "solid WSi₂ from the Materials Project"]}}, "bader_charges": {"method": "Bader's partition of r²SCAN's density in our DFT code, on VASP's structures and spins, in units of e. They are usually much smaller than formal charges.", "doubt": "For this defect, or for many in silicon, our DFT code warned of the partition, or left some electrons in basins without a nucleus. So all these charges may be far off.", "by_the_cell's_charge": {"0": {"guest": 0.07, "nearest_neighbours": [{"element": "Ge", "count": 2, "mean_charge": -0.48, "in_the_perfect_crystal": -0.37}, {"element": "Si", "count": 8, "mean_charge": 0.03, "in_the_perfect_crystal": 0.1}]}}}, "second_code": {"method": "Our DFT code repeated the stable states in r²SCAN as single points on VASP's structures and spins, with its own PAW files and its own energies of the elements. It then searched each for a lower electronic state, with the spin free and the atoms held. The structures, the band edges, any change in a larger supercell and any hydrogen-like estimate are taken from the first calculation, so those aren't checked.", "formation_energy_from_the_elements_in_mid_gap": {"VASP_eV": 3.59, "dft_eV": 3.53, "difference_as_percent": -1.7}, "search_by_charge": {"0": "It found no state more than 0.05 eV lower."}}}, "HSE06": {"method": {"name": "HSE06 supercell at one k-point, with the atoms relaxed from where r²SCAN left them after a search in PBEsol, and corrected for its size, with r²SCAN's changes of energy in a larger supercell of 96 atoms at four k-points", "program": "Our DFT code, after the semilocal runs in VASP 6.6.1, with our own scripts for the search, the relaxations and the size correction", "known_error": "As it's run here, against 9 measured levels of interstitials (all in Si or Ge), this method was 0.13 eV off on average, or 12% of the gap (28% at worst), where guessing mid-gap is 26% off. Any that it didn't find in the gap (2) count as at its edge. That missed our pass mark, since it lacked over a fifth of the levels. It gave no value for 1 more. As it's run here, against 33 measured levels of 4d and 5d metals on a site (21 in Si or Ge), this method was 0.12 eV off on average, or 10% of the gap (32% at worst), and mostly too high, where guessing mid-gap is 26% off. Any that it didn't find in the gap (6) count as at its edge. That passed our mark. For impurities of all sorts it missed our pass mark in Ge, since it lacked over a fifth of the levels and it often mistook the change from one guest to another: 30 levels were 24% of the gap off on average, and mostly too high. The tests of the method as it's run here weren't blind: the calculation, and our rules for which values count, were refined after results on those cases had been seen, though nothing was fitted to them."}, "values": {"host_band_gap_eV": 0.91, "stable_charges": [1, 0], "transition_levels": [{"charges": "+1/0", "above_valence_band_eV": 0.34, "below_conduction_band_eV": 0.57}], "capture_of_a_carrier": {"charge_before": 1, "captures": "electron", "zero_phonon_line_eV": 0.57, "relaxation_energy_eV": 0.06, "mean_phonon_energy_meV": null, "huang_rhys_factor": null, "classical_barrier_to_nonradiative_capture_eV": null, "emission_peak_if_radiative_eV": 0.51, "emission_width_at_300_K_eV": 0.13}}}, "DD-RSH-CAM": {"method": {"name": "DD-RSH-CAM supercell at one k-point, with the atoms relaxed from where r²SCAN left them after a search in PBEsol, and corrected for its size, with r²SCAN's changes of energy in a larger supercell of 96 atoms at four k-points", "program": "Our DFT code, after the semilocal runs in VASP 6.6.1, with our own scripts for the search, the relaxations and the size correction", "known_error": "As it's run here, against 9 measured levels of interstitials (all in Si or Ge), this method was 0.23 eV off on average, or 20% of the gap (54% at worst), and mostly too high, where guessing mid-gap is 26% off. Any that it didn't find in the gap (2) count as at its edge. That missed our pass mark, since it lacked over a fifth of the levels. It gave no value for 1 more. As it's run here, against 31 measured levels of 4d and 5d metals on a site (21 in Si or Ge), this method was 0.17 eV off on average, or 13% of the gap (32% at worst), and mostly too high, where guessing mid-gap is 25% off. Any that it didn't find in the gap (6) count as at its edge. That passed our mark. It gave no value for 2 more. For impurities of all sorts it missed our pass mark in Ge, since it lacked over a fifth of the levels and it often mistook the change from one guest to another: 30 levels were 23% of the gap off on average, and mostly too high. The tests of the method as it's run here weren't blind: the calculation, and our rules for which values count, were refined after results on those cases had been seen, though nothing was fitted to them."}, "values": {"host_band_gap_eV": 0.86, "stable_charges": [1, 0], "transition_levels": [{"charges": "+1/0", "above_valence_band_eV": 0.3, "below_conduction_band_eV": 0.56}], "capture_of_a_carrier": {"charge_before": 1, "captures": "electron", "zero_phonon_line_eV": 0.56, "relaxation_energy_eV": 0.06, "mean_phonon_energy_meV": null, "huang_rhys_factor": null, "classical_barrier_to_nonradiative_capture_eV": null, "emission_peak_if_radiative_eV": 0.5, "emission_width_at_300_K_eV": 0.13}}}}, "agreement": "The functionals r²SCAN, HSE06 and DD-RSH-CAM disagree on whether this defect can turn positive (a donor level): in r²SCAN it is stable at a charge of 0; in HSE06 and DD-RSH-CAM at +1 and 0. A level counts here however deep it is, and needn't dope the crystal. In r²SCAN a state at a disputed charge isn't counted, so that difference may not be real. Further charges may be stable in r²SCAN. The one level that can be compared is (+1/0): HSE06 and DD-RSH-CAM put it 37% and 35% of the way up their gaps, and differ by 2% of the gap. These results aren't independent: the hybrids start from r²SCAN's structures and spins, or from each other's, and try no other charge, and r²SCAN takes HSE06's band edges.", "formation_energy_from_the_elements_in_mid_gap": {"about": "The guest comes from its element at 0 K, and any atom that it replaces returns to its own, so no compound limits their chemical potentials. The Fermi level is in the middle of HSE06's gap, and each method has its own lowest charge there. The elements have r²SCAN's structures and magnetic orders in each method, but for weak moments and moves worth under 0.05 eV, and any change that r²SCAN found in a larger supercell is added in each. Unless it's noted otherwise, the r²SCAN and rev-vdW-DF2 values are VASP's, shifted by our DFT code's difference from it on single points in r²SCAN. The HSE06 value comes from the same code and supercells as its levels, with no dispersion forces. The rev-vdW-DF2 value comes from single points in VASP on r²SCAN's structures and spins, at each charge within 0.5 eV of the lowest in r²SCAN. HSE06's and rev-vdW-DF2's formation energies haven't been checked against measurements. HSE06's value rests on elemental W, and a hybrid is poorly suited to a metal with partly filled d bands.", "r²SCAN": {"program": "VASP, shifted towards our DFT code", "charge": 0, "energy_eV": 3.53}, "HSE06": {"program": "our DFT code", "charge": 0, "energy_eV": 3.66, "by_charge_with_fermi_level_at_valence_band_top_eV": {"+1": 3.32, "0": 3.66}}, "rev-vdW-DF2": {"program": "VASP, shifted towards our DFT code", "charge": 0, "energy_eV": 3.5}, "agreement": {"on_the_sign": "they agree", "spread_eV": 0.16, "spread_as_percent_of_the_mean_size": 4}}, "explaining_quantities": {"about": "These are for the first supercell, and the charges that came out stable, except those whose energy is only an estimate. Each functional relaxes from the last one's structure, and stops once it's predicted to gain under 8 meV more (16 in r²SCAN, after its first step), so distances may be a few hundredths of an Å off its own minimum, or still the last one's. One k-point can split bonds that should be equal, by as much as 6% for a soft centre in a narrow gap, and so a splitting of that size doesn't show a real distortion. A guest's move off its site may be false too. Orbitals are Kohn–Sham ones at the supercell's one k-point, which misses the band edges, and count from that functional's own valence-band top with no correction for the cell's charge, so they aren't transition levels. The nearest atoms needn't all be bonded.", "host_band_edges_on_r²SCAN's_structure_with_the_mean_potentials_aligned": {"r²SCAN": {"valence_band_top_eV": 0.0, "conduction_band_bottom_eV": 0.57}, "HSE06": {"valence_band_top_eV": -0.23, "conduction_band_bottom_eV": 0.69}}, "host_static_permittivity_in_r²SCAN_principal_values": [12.4, 12.4, 12.4], "r²SCAN": {"moments_and_shares": "within VASP's atomic spheres", "by_charge": {"0": {"nearest_atoms_Å": {"Si": [2.42, 2.43, 2.44, 2.45, 2.75, 2.76, 2.76, 2.76], "Ge": [2.82, 2.83]}, "largest_move_of_a_host_atom_Å": 0.09, "the_cell's_moment_μB": 0, "highest_filled_orbital": {"eV": 0.23, "percent_on_the_guest": 42}, "lowest_empty_orbital": {"eV": 0.96, "percent_on_the_guest": 33}}}}, "HSE06": {"moments_and_shares": "Hirshfeld's and Voronoi's, in our DFT code", "by_charge": {"+1": {"nearest_atoms_Å": {"Si": [2.43, 2.44, 2.47, 2.48, 2.74, 2.77, 2.78, 2.78], "Ge": [2.78, 2.85]}, "largest_move_of_a_host_atom_Å": 0.12, "the_cell's_moment_μB": 1, "moment_on_the_guest_μB": 0.36, "highest_filled_orbital": {"eV": 0.07, "percent_on_the_guest": 18}, "lowest_empty_orbital": {"eV": 0.75, "percent_on_the_guest": 22}}, "0": {"nearest_atoms_Å": {"Si": [2.42, 2.44, 2.45, 2.46, 2.75, 2.76, 2.76, 2.76], "Ge": [2.82, 2.83]}, "largest_move_of_a_host_atom_Å": 0.09, "the_cell's_moment_μB": 0, "highest_filled_orbital": {"eV": 0.27, "percent_on_the_guest": 21}, "lowest_empty_orbital": {"eV": 1.37, "percent_on_the_guest": 10}}}}, "DD-RSH-CAM": {"moments_and_shares": "Hirshfeld's and Voronoi's, in our DFT code", "by_charge": {"+1": {"nearest_atoms_Å": {"Si": [2.43, 2.44, 2.47, 2.48, 2.74, 2.77, 2.77, 2.78], "Ge": [2.78, 2.86]}, "largest_move_of_a_host_atom_Å": 0.13, "the_cell's_moment_μB": 1, "moment_on_the_guest_μB": 0.36, "highest_filled_orbital": {"eV": 0.04, "percent_on_the_guest": 16}, "lowest_empty_orbital": {"eV": 0.73, "percent_on_the_guest": 20}}, "0": {"nearest_atoms_Å": {"Si": [2.42, 2.44, 2.45, 2.46, 2.75, 2.75, 2.76, 2.76], "Ge": [2.81, 2.83]}, "largest_move_of_a_host_atom_Å": 0.1, "the_cell's_moment_μB": 0, "highest_filled_orbital": {"eV": 0.21, "percent_on_the_guest": 20}, "lowest_empty_orbital": {"eV": 1.3, "percent_on_the_guest": 10}}}}}, "structure": {"host": {"relaxed_in": "r²SCAN", "relaxed_by": "our DFT code", "cell": {"a": 3.886, "c": 5.493}, "sites": [["Ge", "1a", 0, 0, 0], ["Si", "1c", 0.5, 0.5, 0.5], ["Si", "2g", 0, 0.5, 0.2549]], "starting_structure": "an ordered model of a disordered alloy, made by putting other elements into a structure from the Materials Project or the Crystallography Open Database and relaxing it with the learned potential PET-OMat"}, "defect_in_r²SCAN": {"supercell_vectors_Å": [[-3.886, -7.771, -5.493], [3.886, -7.771, 5.493], [-7.771, 3.886, 5.493]], "the_16_nearest_atoms_from_the_guest_by_charge_Å": {"0": [["Si", 1.98, 0.01, 1.38], ["Si", -1.99, -0.01, 1.4], ["Si", -0.01, 1.98, -1.43], ["Si", -0.01, -2.0, -1.42], ["Si", 1.94, -1.95, -0.01], ["Si", -1.93, 1.96, 0.01], ["Si", 1.96, 1.95, -0.01], ["Si", -1.95, -1.96, 0.03], ["Ge", 0.02, 0.01, 2.82], ["Ge", 0.01, -0.04, -2.83], ["Si", 1.9, 3.87, 1.33], ["Si", 1.91, -3.88, 1.33], ["Si", -3.86, 1.93, -1.35], ["Si", 3.88, -1.92, -1.35], ["Si", -3.87, -1.93, -1.34], ["Si", -1.93, 3.89, 1.35]]}}}, "notes": {"on all the methods": ["Charges from +4 to −4 were calculated, in a supercell of 48 atoms whose images lie 10.3 Å apart. There, at one mean-value k-point, away from Γ, VASP relaxed 111 defect structures with PBEsol, and then, with r²SCAN, the best at each charge that the defect held. A relaxation stops, often at its first step in the second functional, once it is predicted to gain under 4 meV more in the first or 8 meV in the second (16 after its first step), and that gain is counted. One that runs out of steps may have up to 50 meV left. The size correction (after Kumagai and Oba) uses a static permittivity of 12.4. Of the structures in PBEsol, 60 began from random places, at charges of +3, +2, +1, 0 and −1. Where PBEsol left other forms near the best there, the lowest few were relaxed in r²SCAN too. Last, eight in PBEsol began from the best structure of a nearby charge. That stage found no clearly lower state that is counted. Since the first supercell's size can decide between close structures, one more of them, at a charge of +1, was relaxed in r²SCAN in a larger one too. No clearly lower state came of that.", "Only its likeliest places and some random ones were calculated, so a lower one may have been missed.", "A guest that takes a host atom's site, and leaves that atom between the others, can count as this defect too, but the search often misses such forms. The values aren't compared with those of the two as separate defects, which may cost less.", "Only the nearest neighbours are listed, so longer bonds may be left out.", "Every value leaves out spin–orbit coupling, which in r²SCAN narrows the host's gap by 0.04 eV (7%). It is strong in the 5d shell of W, so any level or spin that involves that shell is less sure.", "The host was relaxed with its symmetry kept. On a coarser k-mesh that both codes took, VASP's gap with the supercell's PAW files differs from our DFT code's in HSE06 by +0.010 eV (+1.1%), and in DD-RSH-CAM by +0.031 eV (+3.5%).", "DD-RSH-CAM's share of exact exchange comes from the electronic permittivity in r²SCAN, and wasn't made self-consistent. Fitted to the screening in the random-phase approximation on r²SCAN's bands, its inverse range is 1.23 Å⁻¹.", "The search can still miss a lower structure. In 91 settled defects of a random sample, twelve further random starting structures at each charge that they held lowered the least energy at some Fermi level by over 0.1 eV in 11, in r²SCAN's first supercell. The median of those falls was 0.4 eV (17% of the gap), and the largest 1.9 eV. Counting unstable charges too, 27 of 424 states fell by over 0.1 eV. This record's values include no such further random structures.", "To scale any error here, 0.1 eV is 11% of this crystal's gap in HSE06. The tests and other runs of ours that the methods' notes cite mostly used earlier builds of the programs."], "on r²SCAN": ["Aligned by the mean electrostatic potential, HSE06's valence-band top lies 0.23 eV below r²SCAN's, and its conduction-band bottom 0.12 eV above r²SCAN's, whose gap is 0.57 eV with the supercell's settings. Unless it is said below, a deep level stays put while those edges move, so its depth changes by that edge's shift.", "With r²SCAN, VASP also relaxed the states that are stable or nearly so in a larger supercell, of 96 atoms whose images lie 13.5 Å apart, and corrected them likewise. That changed their energies by +0.06 eV at +3, +0.14 eV at +2, +0.10 eV at +1 and +0.07 eV at 0. In that cell they and the perfect crystal were last relaxed with four k-points in place of one, which by itself changed their energies by up to 0.09 eV, except that a state with a trapped or a widely spread carrier kept one, and takes that change from a state without it. The results include those changes, while the structures are the first cell's. Any other charge takes the change of the nearest one that was repeated. Counting from the valence-band top, the first cell alone gave (+1/0) at 0.17 eV.", "The defect is neutral at every Fermi level, with no level in the gap. No negative state was found to be stable in the gap (though the crossing (0/−1) lies only 0.44 eV inside the conduction band). It isn't clear whether one of its orbitals shifts with a band edge from r²SCAN to HSE06, which leaves its donor level (between 0.56 and 0.92 eV below the conduction-band bottom) unsettled.", "At a charge of 0, it has 8 Si at 2.42 to 2.76 Å and 2 Ge at 2.83 Å.", "These energies put the crystal 8 meV per atom above its competing phases of other formulas, which is within the functional's error, so it is taken as level with them, which narrows the chemical potentials' range or fixes them. From its element at 0 K, whatever else that would form, it costs 0.93 eV less.", "Where W has a partly filled d or f shell, its levels are less sure, since r²SCAN misplaces such a shell.", "These further numbers aren't settled. A state at a charge of +1 isn't counted, since a carrier is too loosely held for this method to be trusted on its energy. If it is counted, then by r²SCAN's own states, at +4, +3, +2, +1, 0, −1, −2, −3 and −4, (+1/0) lies 0.13 eV above the valence-band top. A carrier in a wide orbital is counted from its band edge there, and moves with it from r²SCAN to HSE06. The energy of so spread a hole depends on the cell. At its one k-point, the perfect crystal's highest filled level lies 0.22 eV below the valence-band top.", "These numbers aren't settled, and are only for information. With the Fermi level at the valence-band top, the formation energy came out at 5.88 eV at a charge of +4 and 4.61 eV at +3.", "With the Fermi level at the valence-band top, the formation energy is 7.46 eV at a charge of −2, 9.37 eV at −3 and 11.53 eV at −4. By these runs those charges are never stable, and in a larger cell the defect may not keep them.", "At a charge of +2 and −1, where it isn't stable, the last carriers may be the band's own, which only so small a cell holds near the defect.", "The chemical potentials rest on energies at 0 K in r²SCAN, by our DFT code, of the elements, the host and any competing phases, each relaxed within its symmetry and searched for lower magnetic states in small cells. Those phases were picked from lists of known and predicted crystals by earlier calculations and learned potentials' estimates, so one may have been missed. Unmeasured cells that seem to be only the host with a little of the guest weren't counted."], "on HSE06": ["Our DFT code then relaxed the perfect cell and ten of the defect's structures in HSE06, on the same lattice. The perfect cell's atoms hardly moved. The valence-band top and the gap of 0.91 eV are HSE06's by our DFT code for the crystal's own cell, whose atoms were relaxed likewise, but on a k-mesh and with its symmetry kept. That narrowed the gap by 0.01 eV.", "At each structure's end our DFT code searched for a lower electronic state, with the net spin free. The atoms were held in that search, so it can miss a state that is lower only once they have moved. For the states that count it found none more than 0.03 eV lower.", "With r²SCAN, VASP also relaxed the states that are stable or nearly so in a larger supercell, of 96 atoms whose images lie 13.5 Å apart, and corrected them likewise. That changed their energies by +0.06 eV at +3, +0.14 eV at +2, +0.10 eV at +1 and +0.07 eV at 0. In that cell they and the perfect crystal were last relaxed with four k-points in place of one, which by itself changed their energies by up to 0.09 eV, except that a state with a trapped or a widely spread carrier kept one, and takes that change from a state without it. HSE06 wasn't run in that cell, and its energies at those charges are given the same changes. Any other charge takes the change of the nearest one that was repeated.", "As the Fermi level rises through the gap, the defect's charge goes from +1 to 0. (+1/0) lies 0.34 eV above the valence-band top and 0.57 eV below the conduction-band bottom. No negative state was found to be stable in the gap (though the crossing (0/−1) lies only 0.39 eV inside the conduction band).", "Counting from the valence-band top, the study from r²SCAN's energies, in HSE06's gap of 0.92 eV on r²SCAN's structure, has no level in the gap.", "At a charge of +1, with one unpaired electron and 36% of the atoms' spin on one W, it has 8 Si at 2.43 to 2.78 Å and 2 Ge at 2.78 to 2.85 Å. At a charge of 0, it has 8 Si at 2.42 to 2.76 Å and 2 Ge at 2.82 Å.", "The defect's own relaxation in HSE06 gained 0.01 eV at +4, 0.01 eV at +3, 0.01 eV at +2, 0.00 eV at +1, 0.00 eV at 0, 0.00 eV at −1, 0.00 eV at −2, 0.00 eV at −3 and 0.00 eV at −4.", "At a charge of +1 the defect can capture an electron from the conduction-band bottom, which frees 0.57 eV. The atoms then move, by 1.0 amu^½ Å in mass-weighted distance, and give 0.06 eV to phonons, so the emission peaks at 0.51 eV. They relax too little within the cell for the phonons' energy to be told from noise, but by a classical estimate the band is 0.13 eV wide at half its height at 300 K. As it came, that energy is 32 meV, for a Huang–Rhys factor of 1.9, which is only for information. The two states' parabolas cross 1.0 eV up, which is the classical barrier to capture without light. Any error in HSE06's gap passes into these energies. This isn't the light of a transition within W's own d or f shells, which wasn't calculated. With so little relaxation the barrier can't be told from noise either. This hybrid's light, as it's calculated here, wasn't checked against measurement. This capture's relaxation rests on one k-point in the first supercell, and has no usable check on more. ", "Where W has a partly filled d or f shell, its levels are less sure, since its starting structures and spins come from semilocal functionals, and a hybrid too can misplace such a shell."], "on DD-RSH-CAM": ["Our DFT code then relaxed the perfect cell and ten of the defect's structures in DD-RSH-CAM, on the same lattice. The perfect cell's atoms hardly moved. The valence-band top and the gap of 0.86 eV are DD-RSH-CAM's by our DFT code for the crystal's own cell, whose atoms were relaxed likewise, but on a k-mesh and with its symmetry kept. That narrowed the gap by 0.03 eV. DD-RSH-CAM's share of exact exchange falls from 100% at short range to 8% at long range, which is the inverse of the crystal's electronic permittivity, and is half way between at 0.4 Å.", "At each structure's end our DFT code searched for a lower electronic state, with the net spin free. The atoms were held in that search, so it can miss a state that is lower only once they have moved. For the states that count it found none more than 0.03 eV lower.", "With r²SCAN, VASP also relaxed the states that are stable or nearly so in a larger supercell, of 96 atoms whose images lie 13.5 Å apart, and corrected them likewise. That changed their energies by +0.06 eV at +3, +0.14 eV at +2, +0.10 eV at +1 and +0.07 eV at 0. In that cell they and the perfect crystal were last relaxed with four k-points in place of one, which by itself changed their energies by up to 0.09 eV, except that a state with a trapped or a widely spread carrier kept one, and takes that change from a state without it. DD-RSH-CAM wasn't run in that cell, and its energies at those charges are given the same changes. Any other charge takes the change of the nearest one that was repeated.", "As the Fermi level rises through the gap, the defect's charge goes from +1 to 0. (+1/0) lies 0.30 eV above the valence-band top and 0.56 eV below the conduction-band bottom. No negative state was found to be stable in the gap (though the crossing (0/−1) lies only 0.35 eV inside the conduction band).", "Counting from the valence-band top, the study from r²SCAN's energies, in HSE06's gap of 0.9 eV, has no level in the gap.", "At a charge of +1, with one unpaired electron and 36% of the atoms' spin on one W, it has 8 Si at 2.43 to 2.78 Å and 2 Ge at 2.78 to 2.86 Å. At a charge of 0, it has 8 Si at 2.42 to 2.76 Å and 2 Ge at 2.82 Å.", "The defect's own relaxation in DD-RSH-CAM gained 0.01 eV at +4, 0.01 eV at +3, 0.01 eV at +2, 0.01 eV at +1, 0.01 eV at 0, 0.00 eV at −1, 0.00 eV at −2, 0.00 eV at −3 and 0.00 eV at −4.", "At a charge of +1 the defect can capture an electron from the conduction-band bottom, which frees 0.56 eV. The atoms then move, by 1.0 amu^½ Å in mass-weighted distance, and give 0.06 eV to phonons, so the emission peaks at 0.50 eV. They relax too little within the cell for the phonons' energy to be told from noise, but by a classical estimate the band is 0.13 eV wide at half its height at 300 K. As it came, that energy is 32 meV, for a Huang–Rhys factor of 1.9, which is only for information. The two states' parabolas cross 1.00 eV up, which is the classical barrier to capture without light. Any error in DD-RSH-CAM's gap passes into these energies. This isn't the light of a transition within W's own d or f shells, which wasn't calculated. With so little relaxation the barrier can't be told from noise either. This hybrid's light, as it's calculated here, wasn't checked against measurement. This capture's relaxation rests on one k-point in the first supercell, and has no usable check on more. ", "Where W has a partly filled d or f shell, its levels are less sure, since its starting structures and spins come from semilocal functionals, and a hybrid too can misplace such a shell."]}, "run_times": ["HSE06 single point, with a search for lower states, in our DFT code, 2 runs (48 to 49 atoms): 38 to 103 s each on 8 vCPUs (AMD EPYC, Intel Xeon).", "HSE06 relaxation, with a search for lower states, in our DFT code, 11 runs (48 to 49 atoms): 117 to 541 s each on 8 vCPUs (AMD EPYC, Intel Xeon).", "HSE06 band edges of the host in our DFT code, 2 runs (4 atoms): 7 to 33 s each on 16 vCPUs (Intel Xeon).", "HSE06 relaxation of the host's own cell in our DFT code (4 atoms): 11 s on 8 vCPUs (Intel Xeon).", "DD-RSH-CAM single point, with a search for lower states, in our DFT code, 2 runs (48 to 49 atoms): 131 to 192 s each on 8 vCPUs (Intel Xeon).", "DD-RSH-CAM relaxation, with a search for lower states, in our DFT code, 11 runs (48 to 49 atoms): 64 to 1,330 s each on 8 vCPUs (AMD EPYC, Intel Xeon).", "DD-RSH-CAM band edges of the host in our DFT code, 2 runs (4 atoms): 8 to 38 s each on 16 vCPUs (Intel Xeon).", "DD-RSH-CAM relaxation of the host's own cell in our DFT code (4 atoms): 11 s on 8 vCPUs (AMD EPYC).", "HSE06 single point of a reference in our DFT code (1 atoms): 14 s on 8 vCPUs (AMD EPYC).", "r²SCAN single point, with a search for lower states, in our DFT code, 2 runs (48 to 49 atoms): 25 to 130 s each on 8 vCPUs (AMD EPYC, Intel Xeon).", "r²SCAN single point of a reference in our DFT code (1 atoms): 7 s on 8 vCPUs (AMD EPYC)."]}